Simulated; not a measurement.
{"formula": "PrPt", "space_group": "Pnma", "property": "relaxed structure and ground state", "method": {"name": "r²SCAN+rVV10", "program": "our DFT code", "spin_orbit_shift_from": {"band gap": "r²SCAN+SOC in VASP", "formation energy": "r²SCAN+SOC in VASP"}, "in_general": "The crystal is relaxed with density functional theory in our DFT code, a plane-wave PAW code, using r²SCAN+rVV10, with spin. That is r²SCAN, a meta-GGA functional, with the nonlocal rVV10 term for dispersion forces. DFT starts from a learned potential's guess (PET-MAD or PET-OMat) where that lies near the starting structure, and from the starting structure too where the guess goes far. A few collinear magnetic orders are tried wherever a moment survives, and the relaxation keeps the starting symmetry unless such an order lowers it. All this is at 0 K, for perfectly ordered crystals, without zero-point energy, spin–orbit coupling or a Hubbard U.", "caveats": ["Holding 4f in the core leaves false steps in formation energy. Beyond La's own error against measurement, our sesquioxides in plain r²SCAN are bound too weakly by 0.4 eV for each Pr, 0.25 for Nd and 0.1 for Sm, and too strongly by up to 0.1 for Tb to Er and 0.2 for Tm.", "The steps are smaller in alloys. The energy above competing phases mostly cancels these steps. A frozen 4f shell overstates the lanthanides' contraction. In our r²SCAN tests against measured cells, insulators' volumes were typically 2% too large with Pr or Nd and 1 to 2% too small with Dy to Tm, against 0.5% too large with Y, La or Lu.", "Our PAW files hold the 4f electrons of Pr in the core, as those of a trivalent ion, so its 4f moments and levels are left out unless a method treats that shell by name."]}, "notes": ["Pr is calculated as trivalent, with its 4f electrons held in the core, so their moment and levels are left out. Its PAW file is pslibrary's, regenerated by Quantum ESPRESSO 7.5's atomic code with an added f projector that was set by agreement with VASP.", "Holding 4f in the core leaves false steps in formation energy. Beyond La's own error against measurement, our sesquioxides in plain r²SCAN are bound too weakly by 0.4 eV for each Pr, 0.25 for Nd and 0.1 for Sm, and too strongly by up to 0.1 for Tb to Er and 0.2 for Tm. Gd's and Lu's, with 4f in the valence, are 0.15 and 0.2 too weak on that scale. The steps are smaller in alloys. The energy above competing phases mostly cancels these steps. A frozen 4f shell overstates the lanthanides' contraction. In our r²SCAN tests against measured cells, insulators' volumes were typically 2% too large with Pr or Nd and 1 to 2% too small with Dy to Tm, against 0.5% too large with Y, La or Lu."], "structure": {"cell": {"a": 7.391, "b": 4.583, "c": 5.729}, "sites": [["Pr", "4c", 0.1826, 0.25, 0.139], ["Pt", "4c", 0.0442, 0.25, 0.6521]], "relaxed_in": "r²SCAN+rVV10", "starting_structure": "a calculated one from the Materials Project", "before_relaxation": {"space_group": "Pnma", "cell": {"a": 7.418, "b": 4.619, "c": 5.744}, "sites": [["Pr", "4c", 0.1831, 0.25, 0.1381], ["Pt", "4c", 0.0444, 0.25, 0.6525]]}}, "values": {"volume_Å3_per_atom": 24.25, "density_g_per_cm3": 11.5, "formation_energy_eV_per_atom": -1.18, "band_gap_eV": 0.0, "formation_energy_with_spin_orbit_eV_per_atom": -1.162, "band_gap_with_spin_orbit_eV": 0.0, "magnetic_order_without_4f_moments": "none"}, "notes_on_the_results": {"notes": ["Relaxed PrPt: space group Pnma, 8 atoms in the primitive cell, 24.25 Å³ per atom, 11.50 g/cm³", "Neighbours: Pr has 7 Pt at 2.97 to 3.15 Å and 8 Pr (4 at 3.80, 2 at 3.88 and 2 at 3.91 Å). Pt has 2 Pt at 2.95 Å and 7 Pr at 2.97 to 3.15 Å.", "Formation energy: −1.180 eV per atom, from double hcp Pr (space group P6_3/mmc) and fcc Pt (space group Fm-3m).", "Magnetism: no moments. No lower state came from starting with parallel or opposed spins. Pr's 4f moment is left out, since its 4f electrons are held in the core.", "Band gap (r²SCAN+rVV10): none, so it is a metal. The density of states at the Fermi level, averaged over about 0.1 eV, is 0.52 per eV per atom.", "In VASP's r²SCAN it is a metal with spin–orbit coupling and without it. The coupling hardly changes the density of states at the Fermi level.", "In VASP's r²SCAN the coupling raises the formation energy by 0.018 eV per atom, which would take the value in our DFT code's r²SCAN+rVV10 to −1.162."]}, "run_times": {"this_calculation": ["Our DFT code, r²SCAN+rVV10 single point, 8 runs (8 atoms): from 6 s (168 k-points, light settings) to 16 s (168 k-points, spin-polarised, light settings) on 4 vCPUs (AMD EPYC), summing to 80 s.", "Our DFT code, r²SCAN+rVV10 single point, 4 runs: from 6 s (8 atoms, 168 k-points, spin-polarised, light settings) to 15 s (16 atoms, 105 k-points, spin-polarised, light settings) on 16 vCPUs (AMD EPYC), summing to 40 s.", "Our DFT code, r²SCAN+rVV10 relaxation, 2 runs (8 atoms, 5 steps): 7 s (200 k-points) and 14 s (480 k-points) on 16 vCPUs (AMD EPYC).", "Our DFT code, r²SCAN+rVV10 single point with band energies (8 atoms, 240 k-points, bands at 222 k-points): 8 s on 16 vCPUs (AMD EPYC)."]}}